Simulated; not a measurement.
{"formula": "W5NiIr4", "space_group": "P4/mmm", "property": "Bader charges", "method": {"name": "r²SCAN, with Bader's analysis of the density", "program": "our DFT code", "known_error": "In our tests on over 100 crystals, our DFT code's and VASP's mean charges of an element differed by 0.01 e in the median, and by about 0.3 e at most, in perchlorates, where our DFT code's match a calculation with all the electrons."}, "notes": ["Sites are numbered by element in the order of the structure's list, and are given only where an element's atoms differ by 0.05 e or more.", "A Bader charge is not an oxidation state: in a salt it's usually smaller, and in an alloy it also counts how the atoms share the space.", "Our own script averages the atoms' charges, and gives any maximum of the density on a bond between two like atoms of a non-metal or metalloid to those atoms.", "Electrons between the atoms, as in an electride, count as an atom's unless the density has a maximum there.", "The values leave out spin–orbit coupling."], "structure": {"cell": {"a": 2.746, "c": 19.291}, "sites": [["W", "1a", 0, 0, 0], ["W", "2g", 0, 0, 0.2033], ["W", "2g", 0, 0, 0.4065], ["Ni", "1d", 0.5, 0.5, 0.5], ["Ir", "2h", 0.5, 0.5, 0.1017], ["Ir", "2h", 0.5, 0.5, 0.3049]], "relaxed_in": "r²SCAN", "starting_structure": "a calculated one from the Alexandria database"}, "values": {"mean_charges_e": {"W": 0.82, "Ni": -0.49, "Ir": -0.9}, "charges_of_unlike_sites_e": {"W1": 0.9, "W2": 0.91, "W3": 0.68}, "mean_basin_volumes_Å3": {"W": 13.4, "Ni": 12.2, "Ir": 16.5}}, "ground_state": {"method": "r²SCAN", "program": "our DFT code", "energy_above_hull_meV_per_atom": 59, "magnetic_order": "none"}, "run_times": {"this_property": ["Our DFT code, r²SCAN single point with Bader charges (10 atoms, 784 k-points): 82 s on 4 vCPUs (Intel Xeon)."]}}